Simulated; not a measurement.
{"formula": "RbW2MoO8", "space_group": "P-3m1", "property": "effective masses", "method": {"name": "r²SCAN+U without spin–orbit coupling or phonons, as the bare bands' conductivity masses, averaged over each edge's carriers at 300 K", "program": "The DFT code and BoltzTraP2 26.3.1"}, "notes": ["A carrier's mass is the harmonic mean over directions.", "The distance to the next band is the least at one k-point, among the states within 0.1 eV of the edge.", "The masses are averaged over magnetic domains.", "Spin–orbit coupling on its heavy atoms can change the masses markedly.", "The moments are held in their order, which a real crystal may have lost at 300 K. Another order, even of nearly the same energy, can halve or double a heavy mass.", "Values are capped at 50 mₑ. A heavier mass is only rough, and the interpolation's noise can make it far too light.", "These masses can depend strongly on the U, and with the same U two codes differed by a quarter in one of our tests. Real carriers in such a crystal may hop as small polarons, which are left out.", "The remaining notes are on the crystal's structure and ground state.", "The gap in r²SCAN+U may be too narrow, but a U on Mo or W can also open a gap in a crystal that is really a metal.", "r²SCAN+U can choose the wrong magnetic order, or give one to a crystal that really has none."], "caution": "Some of these results are doubtful; see the notes after them.", "values": {"electron_mass_mₑ": 2.1, "electron_masses_by_direction_mₑ": {"in the ab plane": 1.4, "along c": 37}, "electron_density_of_states_mass_mₑ": 3.4, "effective_density_of_conduction_states_at_300_K_per_cm3": 1.6e+20, "distance_to_the_next_conduction_band_of_its_spin_eV": 0.13, "hole_mass_mₑ": 3.1, "hole_masses_by_direction_mₑ": {"in the ab plane": 2.0, "along c": "over 50"}, "hole_density_of_states_mass_mₑ": 7.7, "effective_density_of_valence_states_at_300_K_per_cm3": 5.4e+20, "distance_to_the_next_valence_band_of_its_spin_eV": 0.12}, "structure": {"cell": {"a": 5.846, "c": 7.503}, "sites": [["Rb", "1a", 0, 0, 0], ["W", "2d", "1/3", "2/3", 0.2582], ["Mo", "1b", 0, 0, 0.5], ["O", "2d", "1/3", "2/3", 0.0261], ["O", "6i", 0.1657, 0.8343, 0.3335]], "relaxed_in": "r²SCAN+U (U = 3 eV on W and 2.7 eV on Mo)", "starting_structure": "a calculated one from the Alexandria database"}, "ground_state": {"method": "r²SCAN+U", "program": "dft", "energy_above_hull_meV_per_atom": 19, "magnetic_order": "antiferromagnetic"}, "notes_on_the_results": {"notes": ["Holes: 2.05 mₑ in the ab plane and over 1900 along c, with a harmonic mean of 3.07. Their density-of-states mass, with all bands and valleys, is 7.72 mₑ. At the edge's own wavevector, the next band of its spin lies 0.24 eV lower. Among the states within 0.1 eV of the edge, that vertical distance falls to about 0.12 eV.", "The magnetic cell is twice as large as the crystal's primitive cell. That folds the bands, so the next band can be the same one, brought from another wavevector."], "on_the_method": {"known_error": "We have no test on magnets or on bands as narrow as its holes', whose masses depend strongly on the functional and the U, and whose real carriers often hop as small polarons."}}, "run_times": {"this_property": ["r²SCAN+U single point with band energies, 6 runs (24 atoms, 144 k-points, spin-polarised): from 35 s (bands at 1 k-point) to 3.2 min (bands at 320 k-points) on 16 vCPUs (Intel Xeon), summing to 11 min.", "BoltzTraP2, band interpolation and Boltzmann transport (24 atoms, 12 bands, 544 irreducible k-points): 4 s on 4 vCPUs (AMD EPYC).", "Together these used 3.0 vCPU-hours."]}}